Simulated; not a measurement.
{"formula": "Co2Mn3Fe(PO4)6", "space_group": "P1", "property": "band gap", "method": {"name": "HSE06, without phonons or spin–orbit coupling", "program": "dft", "known_error": "In our tests on 44 magnetic insulators of 3d metals, HSE06 missed the measured gap, mostly an edge of absorption, by 0.7 eV on average, and was usually too wide."}, "notes": ["The least direct gap is taken within one spin.", "HSE06's band edges were sought on its k-mesh, at points where the ground state's bands lie at or near their edges, and where its own levels pointed to a narrower gap. So a place that symmetry doesn't fix is usually taken from those bands, and is only rough.", "Coordinates of k are in the reciprocal axes of the conventional cell.", "The remaining notes are on the crystal's structure and ground state.", "r²SCAN+U can choose the wrong magnetic order, or give one to a crystal that really has none.", "With a U, an order of the d orbitals can distort a crystal far more than it really does."], "caution": "The crystal's structure or ground state is in some doubt; see the notes after the results.", "values": {"band_gap_eV": 2.09, "gap_type": "indirect", "valence_top_at": "zone-boundary point k = (0.5, −0.5, 0)", "conduction_bottom_at": "zone-boundary point k = (0, 0.5, 0)", "least_direct_gap_eV": 2.17, "least_direct_gap_at": "near k = (0, 0.33, 0)", "sizes_of_the_largest_moments_within_atomic_spheres_μB": {"Fe": 4.04, "Mn": 3.3, "Co": 2.67}}, "structure": {"cell": {"a": 8.294, "b": 8.377, "c": 8.427, "alpha": 119.57, "beta": 90.34, "gamma": 119.02}, "sites": [["Co", "1a", 0, 0, 0], ["Co", "1a", 0.4953, 0.9961, 0.4946], ["Mn", "1a", 0.1337, 0.7081, 0.8516], ["Mn", "1a", 0.6392, 0.7124, 0.3544], ["Mn", "1a", 0.8543, 0.2803, 0.1369], ["Fe", "1a", 0.3541, 0.2846, 0.6388], ["P", "1a", 0.0363, 0.7795, 0.5312], ["P", "1a", 0.2467, 0.4972, 0.0402], ["P", "1a", 0.4595, 0.2144, 0.2488], ["P", "1a", 0.5406, 0.7938, 0.7477], ["P", "1a", 0.7466, 0.4958, 0.9574], ["P", "1a", 0.9461, 0.1962, 0.4468], ["O", "1a", 0.0434, 0.8088, 0.7287], ["O", "1a", 0.0806, 0.318, 0.061], ["O", "1a", 0.1093, 0.1713, 0.4788], ["O", "1a", 0.1931, 0.6306, 0.0086], ["O", "1a", 0.2361, 0.9548, 0.5477], ["O", "1a", 0.2609, 0.053, 0.0924], ["O", "1a", 0.3028, 0.3683, 0.8803], ["O", "1a", 0.3775, 0.8186, 0.8031], ["O", "1a", 0.4092, 0.6722, 0.2404], ["O", "1a", 0.4506, 0.1733, 0.4087], ["O", "1a", 0.5104, 0.5791, 0.6942], ["O", "1a", 0.5108, 0.4475, 0.3291], ["O", "1a", 0.5612, 0.8282, 0.5805], ["O", "1a", 0.5868, 0.313, 0.7609], ["O", "1a", 0.6149, 0.1817, 0.1708], ["O", "1a", 0.6758, 0.6091, 0.1162], ["O", "1a", 0.7427, 0.9794, 0.911], ["O", "1a", 0.7439, 0.0059, 0.4201], ["O", "1a", 0.8206, 0.3809, 0.9986], ["O", "1a", 0.8801, 0.8158, 0.4941], ["O", "1a", 0.9104, 0.6848, 0.948], ["O", "1a", 0.9295, 0.1645, 0.2466], ["O", "1a", 0.969, 0.4044, 0.6036], ["O", "1a", 0.992, 0.5539, 0.3714]], "relaxed_in": "r²SCAN+U (U = 2.3 eV on Co, 1.7 eV on Mn and 2.5 eV on Fe)", "starting_structure": "a calculated one from the Alexandria database"}, "ground_state": {"method": "r²SCAN+U", "program": "dft", "energy_above_hull_meV_per_atom": 26, "band_gap_eV": 0.76, "magnetic_order": "ferrimagnetic", "kind_of_order_is_decided_in_this_method": false}, "notes_on_the_results": {"notes": ["Both edges belong to the majority spin.", "The remaining notes are on the crystal's structure and ground state.", "The crystal's relaxation began in space group R3 with 36 atoms in the primitive cell, and didn't keep that symmetry.", "The magnetic order is undecided, since the lowest states are too close to rank with confidence."]}, "run_times": {"this_property": ["HSE06 single point with band energies (36 atoms, 3×3×3 k-mesh, bands at 8 k-points, spin-polarised): 12 min on 16 vCPUs (Intel Xeon)."]}}